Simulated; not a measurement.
{"formula": "Sr2Zn15Ga2", "space_group": "R-3m", "property": "orbital make-up of the electronic states", "method": {"name": "r²SCAN, with Löwdin's projections of the states", "program": "our DFT code", "known_error": "In our tests on 61 crystals, our DFT code and VASP agreed within 0.05 eV on a centre and 1 point on a share nine times in ten, but another choice of orbitals often changes a share by 10 to 60% of itself, and typically moves a centre by 0.1 eV, or by 0.3 for an early metal's d and 0.7 for a metal's p."}, "notes": ["Our DFT code projects the states on free atoms' orbitals, made orthogonal by Löwdin's method, and our own script averages over energy, so counts and shares are approximate.", "A shell's centre is the mean energy of the middle 80% of its filled states, over all its element's atoms, and its marks are the means around their 10% and 90% points. Its count includes its share of the bonds, so a formally empty shell has one too.", "In our tests against measurement (in arXiv:1505.05245 and arXiv:2007.11150), r²SCAN put the d states of Zn and Cd 1.6 to 3.2 eV too high.", "Energies are from the Fermi level, and states are counted down to −17 eV. A shell may have gaps between its marks, so its centre is a mean and needn't be a level. Weight in a distant band can pull a mark far out, and the centre too.", "Densities of states are of both spins, and are converged to about 5%, except beside narrow peaks and in dips. Those at the Fermi level are averaged over about 0.1 eV, so beside a steep edge they take in its tail.", "The empty d shell of Sr is projected on for the shares, and not for the counts.", "The d shell of Sr is wide enough to take in part of the neighbours' states, so its weight at the Fermi level can be too high."], "caution": "Some of these results are doubtful; see the notes after them.", "values": {"filled_shells": {"Zn 3d": {"electrons_per_atom": 10.0, "centre_eV": -7.74, "lower_mark_eV": -8.4, "upper_mark_eV": -7.2}, "Ga 4s": {"electrons_per_atom": 1.5, "centre_eV": -6.45, "lower_mark_eV": -10.2, "upper_mark_eV": -2.3}, "Ga 4p": {"electrons_per_atom": 3.3, "centre_eV": -3.63, "lower_mark_eV": -8.4, "upper_mark_eV": -0.8}}, "states_at_the_fermi_level_per_eV_per_atom": 0.18, "mean_states_per_eV_per_atom_in_ranges_from_the_fermi_level": {"−1.5 to 0 eV": 0.31, "−0.3 to 0 eV": 0.21, "0 to 0.3 eV": 0.18, "0 to 1.5 eV": 0.24}, "shares_at_the_fermi_level_percent": {"Sr 4d": 26, "Ga 4p": 11, "Zn 3d": 2, "Ga 4s": 1, "the rest": 60}, "states_at_the_fermi_level_per_eV_per_atom_of_its_element": {"Sr 4d": 0.45, "Zn 3d": 0.005, "Ga 4s": 0.023, "Ga 4p": 0.19}}, "structure": {"cell": {"a": 9.132, "c": 13.144}, "sites": [["Sr", "6c", 0, 0, 0.3376], ["Zn", "9d", 0.5, 0, 0.5], ["Zn", "18f", 0.2962, 0, 0], ["Zn", "18h", 0.1639, 0.8361, 0.4911], ["Ga", "6c", 0, 0, 0.0977]], "relaxed_in": "r²SCAN", "starting_structure": "a calculated one from the Alexandria database"}, "ground_state": {"method": "r²SCAN", "program": "our DFT code", "energy_above_hull_meV_per_atom": 67, "magnetic_order": "none"}, "notes_on_the_results": {"notes": ["Within 1.5 eV of the Fermi level the density of states, per eV and atom and averaged over about 0.1 eV, is highest (0.40) at −0.95 eV. Within 1.5 eV of the Fermi level it is lowest (0.18) at +0.20 eV.", "The rest of the states lies in shells that aren't named, such as most elements' outer s, or in no orbital, as between the atoms. At the Fermi level it is so large that the named shells are a poor description. Most metals' empty p shells aren't projected on, so their neighbours' counts and shares take in part of that weight."]}, "run_times": {"this_property": ["Our DFT code, r²SCAN single point with density of states, 2 runs (19 atoms, 6×6×6 k-mesh, 10×10×10 k-mesh for the density of states): 58 to 79 s each on 16 vCPUs (Intel Xeon).", "Of these, the runs added for the analysis of the shells (methods run: r²SCAN) used 21 vCPU-minutes.", "Of these, the runs added for the analysis of the Fermi level (methods run: r²SCAN) used 15 vCPU-minutes.", "A calculation may also rest on runs that weren't added for it."]}}